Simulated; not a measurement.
{"title": "The residual resistivity of Ru (hcp) with Re on sites of Ru, 25.0 for each 100 of all its sites", "composition, at.%": {"Ru": 75.0, "Re": 25.0}, "the perfect crystal": "Ru (hcp), P6_3/mmc (194)", "series": ["The residual resistivity of Ru (hcp) with Re on sites of Ru", "The residual resistivity of Ru (hcp) with defects, about 25 for each 100 of all the crystal's sites", "The residual resistivity of metals with Re on sites of the host, about 25 for each 100 of all the crystal's sites"], "method": "The Kubo–Greenwood formula, summed by our own script on the levels and velocities of plane-wave PAW DFT in VASP 6.6.1, in r²SCAN, PBEsol and LDA, all on structures that PBEsol relaxed at 400 eV on 2×2×2 k-points. Each method has one self-consistent run on each cell, on 8 other inequivalent k-points, at 400 eV, with a Gaussian smearing of 0.1 eV and the PBE PAW datasets Ru and Re. The runs have no spin, and no moments were tried. A periodic cell conducts perfectly by itself, so each one's conductivity, as a mean over directions, was summed with an added scattering rate η of 0.1 to 0.5 eV (a Lorentzian's half width), and fitted to 1/(ρ + aη) + cη. The result is the cells' mean ρ, and the extrapolation is our own. The atoms are at rest, so it leaves out phonons, as well as grain boundaries, surfaces, spin–orbit coupling and localisation beyond the cell.", "structures found by": "Three supercells of different shapes each had 192 Ru sites. In each, 48 random Ru atoms were replaced by Re. Each cell was shaken and relaxed on the learned potential PET-MAD, and PBEsol then relaxed its atoms and its cell. The disorder is frozen in, and wasn't annealed. We didn't calculate whether the crystal would hold so much, or would hold it in this form, so a real film may instead have other defects, clusters or a second phase.", "our tests": "We compared about 680 of our results with about 3 defects for each 100 sites, in PBEsol, with the dilute limit by another method and program, which they needn't match exactly. In hosts with ample carriers, about 530 defects with no spin gave a median of 0.99 times that limit, with four fifths between 0.78 and 1.22 times, and all between 0.3 and 2.5. Another 70 weak scatterers, whose limit is under 5 µΩ·cm, gave 0.8 to 2.3 times, and 34 that were run with spin 0.2 to 1.9. In semimetals and other hosts with few carriers, 46 gave 0.1 to 3.3 times. That leaves out the cases that we call unresolved and ten whose guests lay in another place, and no larger amount was compared. The functionals share these errors, so their spread is no bound on them.", "lab check": "This method narrowly passed its lab check on crystals. r²SCAN (or PBEsol, for three with moments) was off by a factor of 1.32 on average, where our limit for passing is 1.35, against the measured residual resistivities of 21 crystals with 2 to 26% of vacancies or solutes. It gave 0.6 to 1.3 times the measured value, but 3.5 times for one nitride whose perfect crystal is unstable. It put in the right order all ten pairs that differ only in amount, and whose measured values differ by over 20%. None had interstitials or exchanged atoms, and none was of NiAl, TiN, Ru, Mo, Rh or Ir.", "results": {"r²SCAN": {"the residual resistivity, in µΩ·cm": 13.3, "the same from each cell alone, µΩ·cm": [12.3, 14.0, 13.5], "the same from η of 0.2 to 0.6 eV, µΩ·cm": 14.3, "the same for the perfect crystal, which should give zero, µΩ·cm": 0.3, "states at the Fermi level, per eV and atom": 0.75, "the perfect crystal's states there": 0.83}, "PBEsol": {"the residual resistivity, in µΩ·cm": 12.8, "the same from each cell alone, µΩ·cm": [11.7, 13.6, 13.1], "the same from η of 0.2 to 0.6 eV, µΩ·cm": 13.9, "the same for the perfect crystal, which should give zero, µΩ·cm": 0.3, "states at the Fermi level, per eV and atom": 0.78, "the perfect crystal's states there": 0.85}, "LDA": {"the residual resistivity, in µΩ·cm": 12.7, "the same from each cell alone, µΩ·cm": [11.9, 13.1, 13.1], "the same from η of 0.2 to 0.6 eV, µΩ·cm": 13.8, "the same for the perfect crystal, which should give zero, µΩ·cm": 0.3, "states at the Fermi level, per eV and atom": 0.77, "the perfect crystal's states there": 0.86}}, "the methods' range, as % of their mean": 5, "the resistivity over the number of defects for each 100 of all the sites, µΩ·cm": {"r²SCAN": 0.53, "PBEsol": 0.51, "LDA": 0.51}, "each element's rough share of the states at the Fermi level within the atoms' spheres, in r²SCAN, %": {"Ru": 79, "Re": 21}, "the relaxed cells, in PBEsol": {"density, g/cm³": 15.0, "the perfect crystal's density, g/cm³": 12.7, "swelling over the perfect crystal with as many sites, % by volume (unsure by 0.5 points or more)": 2.4, "the largest principal strain of any cell against the perfect crystal, at equal volumes, % (unsure by up to 2 points)": 0.2, "rms move of the atoms from their sites, Å": 0.02, "shortest and typical distance from an atom of the first element to the nearest of the second, Å": {"Re–Re": [2.61, 2.67], "Re–Ru": [2.6, 2.63], "Ru–Ru": [2.61, 2.63]}}, "the first cell": {"vectors, Å": [[5.409, -9.371, -8.557], [10.818, 0.001, 8.556], [-5.41, -9.371, 8.557]], "atoms, Å": [["Ru", 1.36, -14.84, 1.06], ["Ru", 2.69, -15.62, 3.2], ["Ru", 0.03, -12.48, 1.06], ["Ru", 1.35, -13.3, 3.19], ["Ru", 0.01, -12.48, 5.34], ["Ru", 1.34, -13.3, 7.47], ["Ru", -1.34, -10.15, 5.34], ["Ru", 0.0, -10.94, 7.5], ["Ru", -2.7, -7.8, 5.35], ["Ru", -1.34, -8.59, 7.47], ["Ru", 2.72, -17.17, 1.07], ["Ru", 4.06, -17.97, 3.21], ["Ru", 4.05, -14.85, 5.34], ["Ru", 5.4, -15.62, 7.48], ["Ru", 2.71, -12.49, 1.07], ["Ru", 4.06, -13.29, 3.2], ["Ru", 1.35, -10.16, 1.06], ["Ru", 2.7, -10.93, 3.21], ["Ru", 1.34, -10.16, 5.33], ["Ru", 1.33, -10.16, 9.63], ["Ru", 0.01, -7.81, 1.07], ["Ru", 1.35, -8.6, 3.21], ["Ru", 0.0, -7.8, 5.36], ["Ru", 1.34, -8.59, 7.47], ["Ru", 1.34, -8.57, 11.77], ["Ru", -1.36, -5.46, 5.34], ["Ru", -0.02, -6.24, 7.49], ["Ru", 4.04, -14.83, 1.07], ["Ru", 5.39, -15.62, 3.19], ["Ru", 2.7, -12.5, -3.2], ["Ru", 4.06, -13.28, -1.08], ["Ru", 6.76, -14.84, 5.34], ["Ru", 8.12, -15.61, 7.48], ["Ru", 5.4, -12.51, 1.07], ["Ru", 5.41, -12.5, 5.35], ["Ru", 5.41, -12.49, 9.63], ["Ru", 5.4, -10.94, -1.07], ["Ru", 4.05, -10.15, 1.05], ["Ru", 4.05, -10.15, 5.33], ["Ru", 5.39, -10.94, 7.49], ["Ru", 4.05, -10.15, 9.62], ["Ru", 2.7, -7.82, -3.2], ["Ru", 4.07, -8.59, -1.08], ["Ru", 2.7, -7.83, 1.09], ["Ru", 4.06, -8.6, 3.18], ["Ru", 4.05, -8.59, 7.48], ["Ru", 4.06, -8.57, 11.76], ["Ru", 8.11, -17.19, 5.34], ["Ru", 9.48, -17.95, 7.5], ["Ru", 1.35, -5.47, 1.09], ["Ru", 2.7, -6.25, 3.21], ["Ru", 2.71, -6.24, 7.48], ["Ru", 0.01, -3.13, 1.07], ["Ru", 1.36, -3.9, 3.22], ["Ru", 5.41, -12.51, -3.21], ["Ru", 6.76, -13.26, -1.06], ["Ru", 9.47, -14.84, 9.62], ["Ru", 0.02, -15.62, 3.21], ["Ru", 8.12, -12.49, 5.34], ["Ru", 8.12, -12.49, 9.64], ["Ru", 6.76, -10.16, 1.07], ["Ru", 8.13, -10.93, 3.19], ["Ru", 6.76, -10.16, 9.61], ["Ru", 8.12, -10.92, 11.75], ["Ru", 6.77, -10.14, 13.91], ["Ru", -2.69, -10.93, 7.51], ["Ru", 6.75, -8.59, -1.06], ["Ru", 5.4, -7.8, 1.06], ["Ru", 5.39, -7.8, 5.33], ["Ru", 5.41, -7.81, 9.64], ["Ru", 6.75, -8.58, 11.77], ["Ru", 5.4, -7.8, 13.92], ["Ru", 5.42, -6.25, -1.07], ["Ru", 4.07, -5.47, 1.07], ["Ru", 5.42, -6.25, 3.2], ["Ru", 5.41, -6.24, 7.49], ["Ru", 4.07, -5.45, 9.63], ["Ru", 5.42, -6.24, 11.77], ["Ru", 10.84, -15.61, 7.49], ["Ru", 4.06, -3.9, -1.08], ["Ru", 2.7, -3.13, 1.06], ["Ru", 4.04, -3.89, 3.21], ["Ru", 2.7, -3.13, 5.35], ["Ru", 4.04, -3.9, 7.48], ["Ru", 8.12, -12.49, 1.07], ["Ru", 9.47, -13.27, 3.21], ["Ru", 2.71, -1.58, 3.22], ["Ru", 8.12, -10.94, -1.08], ["Ru", -0.02, -17.18, 1.08], ["Ru", 6.77, -8.58, -5.34], ["Ru", 10.83, -12.49, 5.35], ["Ru", 1.36, -13.29, -1.06], ["Ru", 9.46, -10.15, 1.07], ["Ru", 10.82, -10.93, 3.2], ["Ru", 9.47, -10.15, 5.35], ["Ru", 10.83, -10.93, 7.48], ["Ru", 9.48, -10.16, 9.63], ["Ru", 0.0, -10.93, 3.22], ["Ru", 8.13, -7.8, -3.2], ["Ru", 9.47, -8.6, -1.07], ["Ru", 9.47, -8.6, 3.21], ["Ru", 8.12, -7.82, 5.32], ["Ru", 8.12, -7.82, 9.64], ["Ru", 1.36, -14.85, 5.34], ["Ru", 8.1, -6.24, -1.08], ["Ru", 6.75, -5.47, 1.07], ["Ru", 8.1, -6.24, 3.2], ["Ru", 6.75, -5.46, 5.35], ["Ru", 8.11, -6.23, 11.77], ["Ru", 12.17, -14.83, 5.35], ["Ru", 2.7, -15.6, -1.07], ["Ru", 5.41, -3.13, 1.07], ["Ru", 6.73, -3.92, 3.2], ["Ru", 5.4, -3.11, 5.35], ["Ru", 6.74, -3.91, 7.5], ["Ru", 10.81, -12.49, 1.08], ["Ru", 12.17, -13.27, 3.23], ["Ru", -1.34, -10.15, 9.63], ["Ru", 9.47, -10.15, -3.2], ["Ru", 10.8, -10.93, -1.07], ["Ru", 12.17, -10.14, 5.35], ["Ru", 2.71, -10.93, -1.07], ["Ru", 10.82, -7.81, 1.07], ["Ru", 12.18, -8.6, 3.2], ["Ru", 10.82, -7.81, 5.35], ["Ru", 1.35, -8.6, -1.08], ["Ru", 9.47, -5.49, 1.06], ["Ru", 10.82, -6.26, 3.2], ["Ru", 9.47, -5.48, 5.36], ["Ru", 10.82, -6.26, 7.49], ["Ru", 0.0, -6.24, 3.24], ["Ru", 2.69, -12.5, 9.61], ["Ru", 8.1, -3.12, 9.63], ["Ru", 6.74, -0.77, 5.36], ["Ru", 12.16, -10.14, 1.07], ["Ru", 13.53, -10.92, 3.21], ["Ru", 5.41, -17.18, 5.34], ["Ru", 13.53, -7.81, 1.06], ["Ru", 4.06, -8.6, -5.32], ["Ru", 13.52, -6.25, 3.23], ["Ru", 12.17, -5.48, 5.34], ["Ru", 4.05, -10.14, 13.91], ["Ru", 14.88, -10.14, 1.08], ["Ru", 5.39, -10.93, -5.34], ["Re", 2.71, -12.5, 5.33], ["Re", 4.06, -13.3, 7.49], ["Re", 2.7, -10.92, 7.49], ["Re", 2.7, -10.93, 11.75], ["Re", -0.01, -7.81, 9.64], ["Re", 6.78, -13.26, 3.21], ["Re", 6.76, -13.29, 7.47], ["Re", 6.78, -13.31, 11.76], ["Re", 4.05, -10.15, -3.2], ["Re", 5.39, -10.93, 3.16], ["Re", 5.41, -10.91, 11.77], ["Re", 2.7, -7.84, 5.34], ["Re", 2.71, -7.83, 9.61], ["Re", 1.33, -5.46, 5.35], ["Re", 6.75, -14.82, 1.05], ["Re", 8.12, -15.61, 3.19], ["Re", 9.5, -13.27, 7.51], ["Re", -1.33, -13.28, 3.18], ["Re", 6.76, -10.17, 5.35], ["Re", 8.12, -10.91, 7.49], ["Re", 5.41, -7.81, -3.21], ["Re", 6.74, -8.58, 3.2], ["Re", 6.73, -8.58, 7.48], ["Re", -4.06, -8.56, 7.49], ["Re", 4.04, -5.47, -3.21], ["Re", 4.08, -5.45, 5.33], ["Re", 9.48, -14.83, 5.36], ["Re", -2.69, -12.47, 5.36], ["Re", 1.36, -0.77, 1.11], ["Re", 6.77, -10.16, -3.21], ["Re", 8.13, -7.81, 1.06], ["Re", 9.49, -8.6, 7.5], ["Re", -1.34, -8.59, 3.21], ["Re", 8.09, -6.22, 7.46], ["Re", 6.75, -5.44, 9.65], ["Re", 5.39, -1.57, 3.2], ["Re", 9.47, -5.48, 9.65], ["Re", 9.45, -3.93, 3.18], ["Re", 8.09, -3.12, 5.32], ["Re", 9.45, -3.91, 7.51], ["Re", -1.36, -3.9, 3.23], ["Re", 8.11, -1.55, 7.5], ["Re", 12.16, -8.57, -1.05], ["Re", 6.75, -14.86, 9.61], ["Re", 2.71, -6.27, -1.04], ["Re", 10.82, -3.1, 5.33], ["Re", 1.39, -3.91, -1.04], ["Re", 10.82, -1.54, 7.49]]}, "run_times": ["relaxations with the learned potential PET-MAD, and not DFT, 4 runs (192 atoms): 36 to 57 s each on 4 vCPUs (AMD EPYC).", "PBEsol relaxation, in VASP, 4 runs (192 atoms): 1,174 to 3,486 s each on 32 vCPUs (AMD EPYC, Intel Xeon).", "r²SCAN single point with optical matrix elements, in VASP, 6 runs (192 atoms): 1,785 to 4,278 s each on 32 vCPUs (AMD EPYC, Intel Xeon).", "PBEsol single point with optical matrix elements, in VASP, 6 runs (192 atoms): 1,512 to 3,895 s each on 32 vCPUs (AMD EPYC, Intel Xeon).", "LDA single point with optical matrix elements, in VASP, 6 runs (192 atoms): 1,938 to 3,692 s each on 32 vCPUs (AMD EPYC)."]}